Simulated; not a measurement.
{"formula": "NaCu3O2", "space_group": "Ibam", "property": "band gap", "method": {"name": "HSE06, without phonons or spin–orbit coupling, but for the values that name the coupling", "program": "dft", "known_error": "In our tests on 80 compounds of Cu or Ag, HSE06 missed the measured gap by 0.35 eV on average, and was usually too narrow."}, "notes": ["HSE06's band edges were sought on its k-mesh, at points where the ground state's bands lie at or near their edges, and where its own levels pointed to a narrower gap. So a place that symmetry doesn't fix is usually taken from those bands, and is only rough.", "Coordinates of k are in the reciprocal axes of the conventional cell.", "The remaining notes are on the crystal's structure and ground state.", "r²SCAN binds monovalent Cu in oxides too weakly against divalent Cu and the metal, by about 0.1 eV for each Cu atom in our test against measurement. So it makes Cu₂O unstable against CuO and Cu, though the real one is stable."], "caution": "The crystal's structure or ground state is in some doubt; see the notes after the results.", "values": {"band_gap_eV": 2.31, "gap_type": "direct", "valence_top_at": "near k = (0, 0.13, 0)", "conduction_bottom_at": "near k = (0, 0.13, 0)", "least_direct_gap_eV": 2.31, "band_gap_with_spin_orbit_eV": 2.28}, "structure": {"cell": {"a": 5.839, "b": 9.517, "c": 5.483}, "sites": [["Na", "4a", 0, 0, 0.25], ["Cu", "4d", 0.5, 0, 0], ["Cu", "8e", 0.25, 0.25, 0.25], ["O", "8j", 0.2436, 0.1194, 0]], "relaxed_in": "r²SCAN", "starting_structure": "a calculated one from the Materials Project"}, "ground_state": {"method": "r²SCAN", "program": "dft", "energy_above_hull_meV_per_atom": 61, "band_gap_eV": 1.17, "magnetic_order": "none"}, "notes_on_the_results": {"notes": ["The gap with spin–orbit coupling is HSE06's, less the 0.03 eV that the coupling takes from the gap in r²SCAN on this structure.", "The remaining notes are on the crystal's structure and ground state.", "Learned potentials relaxed some other structures of this formula and put them higher, and DFT didn't calculate them, so one may still be lower."]}, "run_times": {"this_property": ["HSE06 single point with band energies (12 atoms, 5×5×5 k-mesh, bands at 3 k-points): 13 s on 16 vCPUs (AMD EPYC).", "r²SCAN+SOC single point with band energies (12 atoms, 72 k-points, with a search for the band edges over many further k-points): 8 s on 16 vCPUs (Intel Xeon).", "Together these used 5.6 vCPU-minutes.", "Of these, the runs added for a study of the band edges with spin–orbit coupling (methods run: r²SCAN+SOC) used 2.1 vCPU-minutes.", "A calculation may also rest on runs that weren't added for it."]}}